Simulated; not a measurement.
{"series": "Layers of C2H5*, on the faces of conductors", "what_changes": "the face", "about": "These values are gathered from the members' own records, and the series may have further members that aren't given here. A pair of members is compared in the methods that have both. The methods disagree on it if two put it in opposite orders, each by more than any stated margin, and it's otherwise too close to tell if one is within that margin. Signs are counted likewise. A percentage is null where the mean size is within the margin. Agreement between methods doesn't show that they're right.", "quantities": [{"quantity": "the rise in the mean energy of a copy from a lone one to 3 a nm², with the layer's energy taken as linear between the calculated counts, in eV", "methods_and_checks": ["Plane-wave PAW DFT. rev-vdW-DF2 made the structures and vibrations, from starts that learned potentials proposed, and r²SCAN+rVV10, optB88-vdW and RPBE are single points on those structures. optB88-vdW is close kin to rev-vdW-DF2, so their agreement shows little. RPBE has no dispersion, so it binds large fragments too weakly, to the slab and to each other. A star marks what is adsorbed. Energies are electronic, with no zero-point energy unless they say so. PET-MAD ran with D3 dispersion. Each layer is the lowest that was found with every copy whole and touching the slab, and with no atom of the slab over about 1.8 Å from its site. It has to repeat with the cell, so an order that doesn't fit is missed. Copies may not come within bonding distance, of about 1.25 single bonds, except by metal, Si or B atoms, or as bare P. Nothing here tests a layer against breaking up, or against a compound of the film. Against the 7 densest layers seen in vacuum on Ru and Rh, the mean absolute error was 0.10 of a layer (17% of the mean size) in rev-vdW-DF2, 0.14 (23%) in r²SCAN+rVV10, 0.10 (17%) in optB88-vdW and 0.08 (14%) in RPBE. Ours end where one more molecule binds by under 30 kT, partly at assumed temperatures, and Cl's and Br's were 56% and 31% too dense in rev-vdW-DF2, though slow sticking may limit the measured ones. Against 2 measured falls of binding with coverage on Ru, the mean absolute error was 0.18 eV (41% of the mean size) in rev-vdW-DF2, 0.15 (34%) in r²SCAN+rVV10, 0.18 (40%) in optB88-vdW and 0.07 (16%) in RPBE. So rev-vdW-DF2 met our pass mark (20% in the layers, and 0.2 eV and 50% in the falls). No measured case was of a large ligand, or on Mo or a compound."], "members": [{"member": "Al₃Sc(111)", "rev-vdW-DF2": 0.02, "r²SCAN+rVV10": 0.04, "optB88-vdW": 0.0, "RPBE": 0.03}, {"member": "Al₃Ta(110)", "note": "Its own record lists doubts.", "rev-vdW-DF2": 0.04, "r²SCAN+rVV10": 0.05, "optB88-vdW": 0.03, "RPBE": 0.12}, {"member": "Al₃Ti(110)", "note": "Its own record lists doubts.", "rev-vdW-DF2": -0.07, "r²SCAN+rVV10": -0.07, "optB88-vdW": -0.08, "RPBE": 0.01}, {"member": "Co(0001)", "note": "Its own record lists doubts.", "rev-vdW-DF2": 0.04, "r²SCAN+rVV10": 0.13, "optB88-vdW": 0.0, "RPBE": -0.01}, {"member": "CoAl(110)", "note": "Its own record lists doubts.", "rev-vdW-DF2": 0.03, "r²SCAN+rVV10": 0.03, "optB88-vdW": 0.01, "RPBE": 0.06}, {"member": "Cu(111)", "rev-vdW-DF2": -0.01, "r²SCAN+rVV10": 0.01, "optB88-vdW": -0.02, "RPBE": 0.02}, {"member": "D0₂₃-ZrAl₃(110)", "note": "Its own record lists doubts.", "rev-vdW-DF2": 0.0, "r²SCAN+rVV10": 0.01, "optB88-vdW": -0.01, "RPBE": 0.03}, {"member": "Ir(111)", "rev-vdW-DF2": -0.01, "r²SCAN+rVV10": 0.0, "optB88-vdW": -0.03, "RPBE": 0.01}, {"member": "IrAl(110)", "rev-vdW-DF2": -0.04, "r²SCAN+rVV10": -0.04, "optB88-vdW": -0.05, "RPBE": 0.01}, {"member": "Mo(110)", "rev-vdW-DF2": 0.04, "r²SCAN+rVV10": 0.05, "optB88-vdW": 0.03, "RPBE": 0.06}, {"member": "Ni(111)", "rev-vdW-DF2": 0.04, "r²SCAN+rVV10": 0.01, "optB88-vdW": 0.03, "RPBE": 0.07}, {"member": "NiAl(100)", "rev-vdW-DF2": 0.02, "r²SCAN+rVV10": 0.02, "optB88-vdW": 0.01, "RPBE": 0.08}, {"member": "NiAl(110)", "note": "Its own record lists doubts.", "rev-vdW-DF2": -0.06, "r²SCAN+rVV10": 0.0, "optB88-vdW": -0.1, "RPBE": -0.05}, {"member": "Ni₂Al₃(10-11)", "rev-vdW-DF2": 0.05, "r²SCAN+rVV10": 0.07, "optB88-vdW": 0.03, "RPBE": 0.09}, {"member": "Pt(111)", "rev-vdW-DF2": 0.03, "r²SCAN+rVV10": 0.04, "optB88-vdW": 0.02, "RPBE": 0.06}, {"member": "Rh(111)", "rev-vdW-DF2": 0.0, "r²SCAN+rVV10": 0.0, "optB88-vdW": -0.02, "RPBE": 0.02}, {"member": "RhAl(110)", "rev-vdW-DF2": -0.02, "r²SCAN+rVV10": -0.02, "optB88-vdW": -0.03, "RPBE": 0.04}, {"member": "Ru(0001)", "note": "Its own record lists doubts.", "rev-vdW-DF2": 0.04, "r²SCAN+rVV10": 0.04, "optB88-vdW": 0.03, "RPBE": 0.07}, {"member": "Ru(10-11)", "rev-vdW-DF2": 0.07, "r²SCAN+rVV10": 0.08, "optB88-vdW": 0.07, "RPBE": 0.09}, {"member": "Ru(10-15)", "note": "Its own record lists doubts.", "rev-vdW-DF2": 0.05, "r²SCAN+rVV10": 0.05, "optB88-vdW": 0.05, "RPBE": 0.09}, {"member": "RuAl(100)", "rev-vdW-DF2": 0.0, "r²SCAN+rVV10": -0.01, "optB88-vdW": -0.01, "RPBE": 0.07}, {"member": "RuAl(110)", "rev-vdW-DF2": -0.01, "r²SCAN+rVV10": -0.03, "optB88-vdW": -0.02, "RPBE": 0.02}, {"member": "W(110)", "rev-vdW-DF2": 0.07, "r²SCAN+rVV10": 0.11, "optB88-vdW": 0.05, "RPBE": 0.1}, {"member": "γ-TiAl(110)", "note": "It includes a rebuilding of the face, and so isn't only the copies' effect on each other.", "rev-vdW-DF2": -0.1, "r²SCAN+rVV10": -0.12, "optB88-vdW": -0.1, "RPBE": 0.06}, {"member": "η₂-CuAl(001)", "note": "Its own record lists doubts.", "rev-vdW-DF2": 0.07, "r²SCAN+rVV10": 0.08, "optB88-vdW": 0.05, "RPBE": 0.08}, {"member": "θ-CuAl₂(001)", "note": "It includes a rebuilding of the face, and so isn't only the copies' effect on each other.", "rev-vdW-DF2": -0.04, "r²SCAN+rVV10": -0.03, "optB88-vdW": -0.05, "RPBE": 0.03}, {"member": "θ-CuAl₂(101)", "note": "Its own record lists doubts.", "rev-vdW-DF2": 0.0, "r²SCAN+rVV10": 0.0, "optB88-vdW": -0.01, "RPBE": 0.07}], "agreement": {"margin": 0.03, "all methods but RPBE": {"on_each_member's_sign": {"agree": 7, "disagree": 0, "too_close_to_tell": 20}, "on_each_pair's_order": {"agree": 166, "disagree": 4, "too_close_to_tell": 181}}, "all methods": {"on_each_member's_sign": {"agree": 4, "disagree": 1, "too_close_to_tell": 22}, "on_each_pair's_order": {"agree": 102, "disagree": 29, "too_close_to_tell": 220}}, "r²SCAN+rVV10 against rev-vdW-DF2": {"on_each_member's_sign": {"agree": 12, "disagree": 0, "too_close_to_tell": 15}, "on_each_pair's_order": {"agree": 180, "disagree": 0, "too_close_to_tell": 171}, "mean_difference": 0.00926, "mean_absolute_difference_as_percent_of_the_mean_size": 42.3, "mean_absolute_difference_in_changes_between_members_as_percent_of_their_mean_size": 46.9}, "optB88-vdW against rev-vdW-DF2": {"on_each_member's_sign": {"agree": 9, "disagree": 0, "too_close_to_tell": 18}, "on_each_pair's_order": {"agree": 191, "disagree": 0, "too_close_to_tell": 160}, "mean_difference": -0.0137, "mean_absolute_difference_as_percent_of_the_mean_size": 38.1, "mean_absolute_difference_in_changes_between_members_as_percent_of_their_mean_size": 19.1}, "RPBE against rev-vdW-DF2": {"on_each_member's_sign": {"agree": 10, "disagree": 1, "too_close_to_tell": 16}, "on_each_pair's_order": {"agree": 127, "disagree": 12, "too_close_to_tell": 212}, "mean_difference": 0.04, "mean_absolute_difference_as_percent_of_the_mean_size": 121.6, "mean_absolute_difference_in_changes_between_members_as_percent_of_their_mean_size": 74.1}}}]}